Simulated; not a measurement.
{"formula": "ZnSiO3", "space_group": "C2/c", "property": "shifts of the vibrations at Γ with pressure", "method": {"name": "harmonic modes at Γ, from force constants by perturbation theory in r²SCAN, in cells with 2% less and more volume, with the shape and atoms relaxed", "program": "The DFT code, with our own scripts for the modes and their slopes", "known_error": "In our tests on 14 insulators without moments, half of 62 measured slopes, all under 10 cm⁻¹ per GPa, were met within 0.4, and nine in ten within 1.1."}, "notes": ["A Grüneisen parameter is −d ln ν/d ln V, and a slope is that times the frequency over the bulk modulus, both at zero pressure and 0 K.", "In our tests, two codes' Grüneisen parameters differed by up to 0.15 for lines above 170 cm⁻¹, and mostly by up to 0.4 for those from 90 to 150, and none under 90 was compared. For a line near 90 cm⁻¹ that pressure softens fast, they were −5.9 and −4.4.", "Polar modes are taken at their transverse frequencies.", "The cell's angles change too, so the axes' changes needn't add up to the volume's.", "The remaining notes are on the crystal's structure and ground state.", "The measured crystal that matches it was made under high pressure, and may be only metastable at normal pressure.", "The gap in r²SCAN is typically 20 to 30% too narrow, by our tests."], "caution": "Some of these results are doubtful; see the notes after them.", "structure": {"cell": {"a": 9.8, "b": 9.204, "c": 5.294, "beta": 111.72}, "sites": [["Zn", "4e", 0, 0.109, 0.25], ["Zn", "4e", 0, 0.766, 0.25], ["Si", "8f", 0.1976, 0.4154, 0.2334], ["O", "8f", 0.1207, 0.2606, 0.1253], ["O", "8f", 0.1231, 0.0865, 0.644], ["O", "8f", 0.1448, 0.4735, 0.4737]], "relaxed_in": "r²SCAN", "starting_structure": "a measured one from the Crystallography Open Database"}, "values": {"highest_mode_slope_cm-1_per_GPa": -1.6, "highest_mode_gruneisen_parameter": -0.1, "least_gruneisen_parameter_of_modes_from_50_cm-1": null, "modes": [{"frequency_cm-1": 97, "symmetry": "Bg", "allowed_in": "Raman", "gruneisen_parameter": 4.2, "slope_cm-1_per_GPa": 6.0, "kinetic_energy_and_motion": "Zn 83%"}, {"frequency_cm-1": 105, "symmetry": "Bu", "allowed_in": "infrared", "gruneisen_parameter": 2.3, "slope_cm-1_per_GPa": 3.5, "kinetic_energy_and_motion": "Zn 48%, O 44%"}, {"frequency_cm-1": 107, "symmetry": "Ag", "allowed_in": "Raman", "gruneisen_parameter": 4.1, "slope_cm-1_per_GPa": 6.4, "kinetic_energy_and_motion": "Zn 78%, O 17%"}, {"frequency_cm-1": 118, "symmetry": "Bg", "allowed_in": "Raman", "gruneisen_parameter": 0.4, "slope_cm-1_per_GPa": 0.6, "kinetic_energy_and_motion": "Zn 78%"}, {"frequency_cm-1": 125, "symmetry": "Ag", "allowed_in": "Raman", "gruneisen_parameter": 1.4, "slope_cm-1_per_GPa": 2.6, "kinetic_energy_and_motion": "Zn 53%, O 33%"}, {"frequency_cm-1": 129, "symmetry": "Bu", "allowed_in": "infrared", "gruneisen_parameter": -0.1, "slope_cm-1_per_GPa": -0.1, "kinetic_energy_and_motion": "Zn 64%, O 33%"}, {"frequency_cm-1": 136, "symmetry": "Bg", "allowed_in": "Raman", "gruneisen_parameter": 0.9, "slope_cm-1_per_GPa": 1.8, "kinetic_energy_and_motion": "Zn 64%, O 28%"}, {"frequency_cm-1": 139, "symmetry": "Ag", "allowed_in": "Raman", "gruneisen_parameter": 2.6, "slope_cm-1_per_GPa": 5.3, "kinetic_energy_and_motion": "Zn 42%, O 39%, Si 19%"}, {"frequency_cm-1": 141, "symmetry": "Au", "allowed_in": "infrared", "gruneisen_parameter": 2.1, "slope_cm-1_per_GPa": 4.3, "kinetic_energy_and_motion": "Zn 68%, O 23%"}, {"frequency_cm-1": 153, "symmetry": "Bg", "allowed_in": "Raman", "gruneisen_parameter": 1.4, "slope_cm-1_per_GPa": 3.2, "kinetic_energy_and_motion": "O 65%, Si 19%, Zn 16%"}, {"frequency_cm-1": 160, "symmetry": "Au", "allowed_in": "infrared", "gruneisen_parameter": 1.3, "slope_cm-1_per_GPa": 3.1, "kinetic_energy_and_motion": "Zn 69%, O 25%"}, {"frequency_cm-1": 195, "symmetry": "Bu", "allowed_in": "infrared", "gruneisen_parameter": null, "slope_cm-1_per_GPa": null, "kinetic_energy_and_motion": "Zn 47%, O 42%"}, {"frequency_cm-1": 209, "symmetry": "Au", "allowed_in": "infrared", "gruneisen_parameter": 2.76, "slope_cm-1_per_GPa": 8.4, "kinetic_energy_and_motion": "O 80%"}, {"frequency_cm-1": 227, "symmetry": "Bg", "allowed_in": "Raman", "gruneisen_parameter": -0.04, "slope_cm-1_per_GPa": -0.1, "kinetic_energy_and_motion": "Zn 57%, O 29%"}, {"frequency_cm-1": 232, "symmetry": "Bu", "allowed_in": "infrared", "gruneisen_parameter": 0.34, "slope_cm-1_per_GPa": 1.1, "kinetic_energy_and_motion": "Zn 56%, O 41%"}, {"frequency_cm-1": 234, "symmetry": "Ag", "allowed_in": "Raman", "gruneisen_parameter": 1.8, "slope_cm-1_per_GPa": 6.2, "kinetic_energy_and_motion": "O 66%, Si 26%"}, {"frequency_cm-1": 250, "symmetry": "Bg", "allowed_in": "Raman", "gruneisen_parameter": 1.14, "slope_cm-1_per_GPa": 4.2, "kinetic_energy_and_motion": "O 58%, Zn 36%"}, {"frequency_cm-1": 259, "symmetry": "Ag", "allowed_in": "Raman", "gruneisen_parameter": 0.39, "slope_cm-1_per_GPa": 1.5, "kinetic_energy_and_motion": "O 62%, Si 27%"}, {"frequency_cm-1": 282, "symmetry": "Bu", "allowed_in": "infrared", "gruneisen_parameter": 0.29, "slope_cm-1_per_GPa": 1.2, "kinetic_energy_and_motion": "O 59%, Zn 32%"}, {"frequency_cm-1": 290, "symmetry": "Bu", "allowed_in": "infrared", "gruneisen_parameter": 0.54, "slope_cm-1_per_GPa": 2.3, "kinetic_energy_and_motion": "O 82%"}, {"frequency_cm-1": 305, "symmetry": "Bg", "allowed_in": "Raman", "gruneisen_parameter": 0.15, "slope_cm-1_per_GPa": 0.7, "kinetic_energy_and_motion": "O 74%, Zn 24%"}, {"frequency_cm-1": 306, "symmetry": "Ag", "allowed_in": "Raman", "gruneisen_parameter": 0.83, "slope_cm-1_per_GPa": 3.7, "kinetic_energy_and_motion": "O 96%"}, {"frequency_cm-1": 315, "symmetry": "Au", "allowed_in": "infrared", "gruneisen_parameter": 0.37, "slope_cm-1_per_GPa": 1.7, "kinetic_energy_and_motion": "O 89%"}, {"frequency_cm-1": 336, "symmetry": "Ag", "allowed_in": "Raman", "gruneisen_parameter": 0.96, "slope_cm-1_per_GPa": 4.7, "kinetic_energy_and_motion": "O 80%, Si 19%"}, {"frequency_cm-1": 338, "symmetry": "Bu", "allowed_in": "infrared", "gruneisen_parameter": 0.91, "slope_cm-1_per_GPa": 4.5, "kinetic_energy_and_motion": "O 53%, Zn 27%, Si 21%"}, {"frequency_cm-1": 355, "symmetry": "Au", "allowed_in": "infrared", "gruneisen_parameter": 0.4, "slope_cm-1_per_GPa": 2.1, "kinetic_energy_and_motion": "O 95%"}, {"frequency_cm-1": 362, "symmetry": "Bg", "allowed_in": "Raman", "gruneisen_parameter": 1.17, "slope_cm-1_per_GPa": 6.2, "kinetic_energy_and_motion": "O 87%"}, {"frequency_cm-1": 392, "symmetry": "Ag", "allowed_in": "Raman", "gruneisen_parameter": 0.09, "slope_cm-1_per_GPa": 0.5, "kinetic_energy_and_motion": "O 86%"}, {"frequency_cm-1": 420, "symmetry": "Au", "allowed_in": "infrared", "gruneisen_parameter": 0.14, "slope_cm-1_per_GPa": 0.8, "kinetic_energy_and_motion": "Si 51%, O 48%"}, {"frequency_cm-1": 430, "symmetry": "Bu", "allowed_in": "infrared", "gruneisen_parameter": -0.52, "slope_cm-1_per_GPa": -3.3, "kinetic_energy_and_motion": "O 79%"}, {"frequency_cm-1": 431, "symmetry": "Bg", "allowed_in": "Raman", "gruneisen_parameter": -0.29, "slope_cm-1_per_GPa": -1.9, "kinetic_energy_and_motion": "O 49%, Si 41%"}, {"frequency_cm-1": 452, "symmetry": "Bg", "allowed_in": "Raman", "gruneisen_parameter": 0.13, "slope_cm-1_per_GPa": 0.9, "kinetic_energy_and_motion": "O 80%"}, {"frequency_cm-1": 471, "symmetry": "Au", "allowed_in": "infrared", "gruneisen_parameter": 0.28, "slope_cm-1_per_GPa": 1.9, "kinetic_energy_and_motion": "O 76%, Si 24%"}, {"frequency_cm-1": 482, "symmetry": "Bu", "allowed_in": "infrared", "gruneisen_parameter": -0.12, "slope_cm-1_per_GPa": -0.8, "kinetic_energy_and_motion": "O 76%, Si 21%"}, {"frequency_cm-1": 487, "symmetry": "Au", "allowed_in": "infrared", "gruneisen_parameter": 0.61, "slope_cm-1_per_GPa": 4.3, "kinetic_energy_and_motion": "O 91%"}, {"frequency_cm-1": 518, "symmetry": "Ag", "allowed_in": "Raman", "gruneisen_parameter": 0.11, "slope_cm-1_per_GPa": 0.9, "kinetic_energy_and_motion": "O 65%, Si 33%"}, {"frequency_cm-1": 533, "symmetry": "Bg", "allowed_in": "Raman", "gruneisen_parameter": 0.34, "slope_cm-1_per_GPa": 2.7, "kinetic_energy_and_motion": "O 90%"}, {"frequency_cm-1": 538, "symmetry": "Ag", "allowed_in": "Raman", "gruneisen_parameter": 0.1, "slope_cm-1_per_GPa": 0.8, "kinetic_energy_and_motion": "O 86%"}, {"frequency_cm-1": 539, "symmetry": "Au", "allowed_in": "infrared", "gruneisen_parameter": 0.21, "slope_cm-1_per_GPa": 1.6, "kinetic_energy_and_motion": "O 94%"}, {"frequency_cm-1": 554, "symmetry": "Bg", "allowed_in": "Raman", "gruneisen_parameter": 0.32, "slope_cm-1_per_GPa": 2.6, "kinetic_energy_and_motion": "O 63%, Si 24%"}, {"frequency_cm-1": 555, "symmetry": "Bu", "allowed_in": "infrared", "gruneisen_parameter": 0.42, "slope_cm-1_per_GPa": 3.4, "kinetic_energy_and_motion": "O 67%, Si 19%"}, {"frequency_cm-1": 627, "symmetry": "Bu", "allowed_in": "infrared", "gruneisen_parameter": 0.39, "slope_cm-1_per_GPa": 3.6, "kinetic_energy_and_motion": "O 53%, Si 44%"}, {"frequency_cm-1": 661, "symmetry": "Ag", "allowed_in": "Raman", "gruneisen_parameter": 0.52, "slope_cm-1_per_GPa": 5.0, "kinetic_energy_and_motion": "O 67%, Si 33%"}, {"frequency_cm-1": 776, "symmetry": "Au", "allowed_in": "infrared", "gruneisen_parameter": 0.07, "slope_cm-1_per_GPa": 0.8, "kinetic_energy_and_motion": "Si 84%, O 16%; stretches Si–O"}, {"frequency_cm-1": 783, "symmetry": "Bg", "allowed_in": "Raman", "gruneisen_parameter": 0.35, "slope_cm-1_per_GPa": 4.0, "kinetic_energy_and_motion": "Si 83%, O 17%; stretches Si–O"}, {"frequency_cm-1": 837, "symmetry": "Au", "allowed_in": "infrared", "gruneisen_parameter": 0.45, "slope_cm-1_per_GPa": 5.6, "kinetic_energy_and_motion": "O 78%, Si 21%; stretches Si–O"}, {"frequency_cm-1": 855, "symmetry": "Bg", "allowed_in": "Raman", "gruneisen_parameter": 0.38, "slope_cm-1_per_GPa": 4.8, "kinetic_energy_and_motion": "O 81%, Si 19%; stretches Si–O"}, {"frequency_cm-1": 895, "symmetry": "Bu", "allowed_in": "infrared", "gruneisen_parameter": null, "slope_cm-1_per_GPa": null, "kinetic_energy_and_motion": "O 64%, Si 36%; stretches Si–O"}, {"frequency_cm-1": 933, "symmetry": "Ag", "allowed_in": "Raman", "gruneisen_parameter": 0.55, "slope_cm-1_per_GPa": 7.5, "kinetic_energy_and_motion": "O 56%, Si 43%; stretches Si–O"}, {"frequency_cm-1": 968, "symmetry": "Bg", "allowed_in": "Raman", "gruneisen_parameter": 0.46, "slope_cm-1_per_GPa": 6.5, "kinetic_energy_and_motion": "O 63%, Si 37%; stretches Si–O"}, {"frequency_cm-1": 975, "symmetry": "Bu", "allowed_in": "infrared", "gruneisen_parameter": 0.43, "slope_cm-1_per_GPa": 6.1, "kinetic_energy_and_motion": "O 65%, Si 34%; stretches Si–O"}, {"frequency_cm-1": 984, "symmetry": "Ag", "allowed_in": "Raman", "gruneisen_parameter": 0.33, "slope_cm-1_per_GPa": 4.8, "kinetic_energy_and_motion": "O 71%, Si 29%; stretches Si–O"}, {"frequency_cm-1": 999, "symmetry": "Au", "allowed_in": "infrared", "gruneisen_parameter": 0.32, "slope_cm-1_per_GPa": 4.8, "kinetic_energy_and_motion": "O 64%, Si 36%; stretches Si–O"}, {"frequency_cm-1": 1011, "symmetry": "Bu", "allowed_in": "infrared", "gruneisen_parameter": -0.06, "slope_cm-1_per_GPa": -0.9, "kinetic_energy_and_motion": "O 75%, Si 25%; stretches Si–O"}, {"frequency_cm-1": 1016, "symmetry": "Ag", "allowed_in": "Raman", "gruneisen_parameter": -0.01, "slope_cm-1_per_GPa": -0.1, "kinetic_energy_and_motion": "O 76%, Si 24%; stretches Si–O"}, {"frequency_cm-1": 1060, "symmetry": "Au", "allowed_in": "infrared", "gruneisen_parameter": -0.09, "slope_cm-1_per_GPa": -1.3, "kinetic_energy_and_motion": "O 87%; stretches Si–O"}, {"frequency_cm-1": 1066, "symmetry": "Bg", "allowed_in": "Raman", "gruneisen_parameter": -0.1, "slope_cm-1_per_GPa": -1.6, "kinetic_energy_and_motion": "O 86%; stretches Si–O"}], "bulk_modulus_GPa": 68, "percent_change_of_axes_for_1_percent_of_volume": {"a": 0.5, "b": 0.48, "c": 0.28}}, "measured": ["Measured: bulk modulus 75 GPa (clinopyroxene HT-C2/c).", "Measured: bulk modulus 73.9 GPa (single crystal, single-crystal X-ray P-V data to 1.92 GPa)."], "ground_state": {"method": "r²SCAN", "program": "dft", "energy_above_hull_meV_per_atom": 28, "magnetic_order": "none"}, "notes_on_the_results": {"notes": ["The lines at 195 and 895 cm⁻¹ move too unevenly on the two sides to have a single slope. Squeezing and stretching give Grüneisen parameters of 1.42 and 0.40 at 195 cm⁻¹; 0.40 and 0.18 at 895 cm⁻¹. Any other figure for such a line is the mean of the two sides', and counts as no value.", "A separate calculation of its harmonic spectrum, by frozen waves, found no imaginary mode at its own wavevectors."]}, "run_times": {"this_property": ["r²SCAN relaxation in a fixed cell, 9 runs (20 atoms, 175 k-points): from 9 s (1 step) to 22 s (6 steps) on 16 vCPUs (AMD EPYC), summing to 2.4 min.", "r²SCAN DFPT Γ-point phonons with their ground state, 3 runs (20 atoms, 45 k-points): 23 to 30 s each on 16 vCPUs (AMD EPYC), summing to 76 s.", "Together these used 59 vCPU-minutes."]}}